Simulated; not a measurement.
{"formula": "KTl4F5", "space_group": "I4/m", "property": "band gap", "method": {"name": "HSE06, without phonons or spin–orbit coupling, but for the values that name the coupling", "program": "dft", "known_error": "In our tests on 150 semiconductors to which it gave 1 to 4 eV, HSE06 missed the measured gap by 0.3 eV on average, and was up to about 1 eV too narrow in ionic ones."}, "notes": ["HSE06's band edges were sought on its k-mesh, at points where the ground state's bands lie at or near their edges, and where its own levels pointed to a narrower gap. So a place that symmetry doesn't fix is usually taken from those bands, and is only rough.", "The change that spin–orbit coupling makes to the gap is from HSE06 made self-consistent with it.", "In our tests on five halides of Tl or Pb, HSE06's gap with the coupling was 0.4 to 1.0 eV narrower than the measured one.", "Coordinates of k are in the reciprocal axes of the conventional cell."], "values": {"band_gap_eV": 3.92, "gap_type": "indirect", "valence_top_at": "near k = (0, 0, 0.4)", "conduction_bottom_at": "Γ", "least_direct_gap_eV": 4.15, "least_direct_gap_at": "Γ", "band_gap_with_spin_orbit_eV": 3.78, "least_direct_gap_with_spin_orbit_eV": 3.99}, "structure": {"cell": {"a": 9.09, "c": 5.169}, "sites": [["K", "2a", 0, 0, 0], ["Tl", "8h", 0.2038, 0.4114, 0], ["F", "2b", 0, 0, 0.5], ["F", "8h", 0.1456, 0.7548, 0]], "relaxed_in": "r²SCAN", "starting_structure": "a calculated one from the Alexandria database"}, "ground_state": {"method": "r²SCAN", "program": "dft", "energy_above_hull_meV_per_atom": 37, "band_gap_eV": 3.35, "band_gap_with_spin_orbit_eV": 3.2, "magnetic_order": "none"}, "run_times": {"this_property": ["HSE06 single point with band energies, 2 runs (10 atoms, 24 k-points): 7 s (bands at 5 k-points) and 17 s (bands at 2 k-points) on 16 vCPUs (Intel Xeon).", "HSE06+SOC single point with band energies (10 atoms, 24 k-points, bands at 2 k-points): 80 s on 16 vCPUs (Intel Xeon).", "Together these used 28 vCPU-minutes."]}}